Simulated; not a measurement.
{"film": "amorphous In–Ga–Zn oxide (In:Ga:Zn = 3:1:2)", "defect": "a proton", "series": "Protons in whole cells of amorphous In–Ga–Zn oxides, from film to film", "method": "Plane-wave PAW DFT in our DFT code, at the one k-point (¼, ¼, ¼) and at the film's own fixed lattice. r²SCAN found the structures, with the middle of a smooth cutoff at 330 eV in the searches and then at 540 eV. HSE06, DD-PBE0 and HISS are single points at those structures, at 510 eV. DD-PBE0 has 1/ε∞ = 0.26 of exact exchange, by the film's calculated ε∞, and HISS is a double range-separated hybrid. An even number of electrons was relaxed without spin, and then tested for a lower magnetic state in r²SCAN, but not in the hybrids. \"HSE06, relaxed\" has each structure converged again in HSE06. The search alone was at the k-point (½, ½, ½). A site is named by the metals about its O in the perfect film. The proton was relaxed from three starts on every O, and from more on the lower ones, with no anneal of the film. The hydride was relaxed in holes throughout the cell, and again about the lowest. A minimum or a hop wasn't kept if its atoms that move over 0.5 Å are 20 or more, and form a chain across the cell, and so join their own images. A glass can relax for good when it's disturbed. So at low or limiting minima the defect was undone and the film relaxed, and any gain of over 0.05 eV was added back there, and at each minimum that is nearer to that film than to the first. That test can miss a gain, so a low site may still owe some of its depth to one. It can also find a gain that a form hadn't taken, which puts that form too high. At −1, H was also searched throughout the cell as a hydroxyl beside two electrons that metals trap, mostly by drawing two metals together as the O between them made way. That search was at (¼, ¼, ¼), and passed over any form whose undoing left the glass itself lower. Each such form has its own correction for images. It had no hops, so how fast it arises is unknown. Hops between those minima were then tried in rounds, the likeliest to carry the flow first, by nudged elastic bands or from guessed saddles, and each saddle was converged and relaxed down both sides. It gets the lesser of their gains, and lies no lower than either. A converged elastic band also joins its own ends, at its top, and a low one that failed to was run longer, with twice the images. A band can step over a narrow saddle or a gain, or pass through a minimum or a hop that spans the cell, and so may join its ends too low. The search paired only minima whose O lie within 3.5 Å in the perfect film, and tried at most two hops between two O. But the film can shift two O together, so a last stage also allowed pairs whose O lie further apart, and any hop that was guessed to be low. It tried those that were likely to lower the way across, in up to six rounds. The long-range barrier is the top of the lowest way that was found from a site to its own periodic image, over the cell's lowest site, without the zero-point energy. The diffusivity D is that of one defect in equilibrium on the whole periodic network, as the mean of three axes. The search aims at the lowest way in any direction, so D is often that of one channel, which repeats from cell to cell. Rates are from harmonic transition-state theory with quantum modes and no thermal expansion, times Skodje and Truhlar's tunnelling factor for a parabolic barrier. A prefactor is one saddle's rate divided by exp(−barrier/kT), so it includes the zero-point energy, which the barrier leaves out. Every method's rate has r²SCAN's prefactor, in which any other mode within 15 cm⁻¹ of zero counts as 15. The modes are the whole cell's, at the search's settings. A site's share of the time includes its vibrations' free energy, and a rate from the lowest site counts only for that site's share. Only the sites and saddles that matter most were converged at 540 eV, and have their own hybrids and modes. The rest keep the search's energies, moved as those moved on average, though a hybrid can reorder them by a few tenths of an eV. A linear fit of ours, of the hybrids' energies to interatomic distances, then picked any further minima of charge +1 that a hybrid might put under the lowest, and up to three of those were converged too. One was passed over if it lay in another relaxed film, or if its own or a neighbour's undoing showed a gain in r²SCAN, or by that fit one of over half its depth in a hybrid. No value is the fit's. It also picked saddles to converge, where their assumed heights made a hybrid's way across seem too low or too high. A step's free energy is never taken as lower than that of either end. Where unconverged minima more than halved D in that way, the weightiest were converged too. A missed hop would make D too low, and a missed deeper site too high. A real film also has rarer and deeper sites than one cell, and other defects that trap, so fewer defects should move more slowly there. A formation energy has the Fermi level at the same method's conduction edge, with the atoms at rest, counts O from ½O₂ and H from ½H₂, and has Kumagai and Oba's correction for a charge's images, as the mean over the cell's converged structures at that charge. The level is the Fermi level at which the lowest forms that were found at the two charges tie, wherever they lie in the cell. It's counted from that edge, so one in the gap is negative. D at the edge is for the Fermi level at the conduction edge, if the proton freely becomes the cell's lowest hydride or, where that was searched, its lowest hydroxyl beside two trapped electrons, which are assumed not to move. It counts H's own three modes in each. A hydride can in fact hop, which may raise it by several decades where the (+1/−1) level is in the gap, while a lower form at −1 would lower it. In, Ga and Zn count as bonded to O within 2.65, 2.35 and 2.5 Å, and to H within 2.45, 2.2 and 2.25. A bond to O is broken or made if it passes that by 0.15 Å on both sides.", "film's_making": "The film is modelled by 7 cubic, periodic and stoichiometric cells of 168 atoms, with no surface and no hydrogen of their own. A learned potential cooled each from a melt, at 10 K/ps from 1,900 to 700 K, at no pressure. 1 more of this film's cells was dropped for beginning to crystallise. r²SCAN relaxed the cells to zero pressure, though a cube keeps a shear stress of about 1 GPa, and aged them: it put a vacancy (neutral, and +2) or a proton at each O, or a hydride beside each metal atom, relaxed, undid that and relaxed again, and kept any form that was over 0.04 eV lower with no O–O or metal–metal bond. A wider search can still find lower ones. A sputtered or ALD film isn't made so, and its structure may differ.", "known_errors": "In six cells of different compositions, r²SCAN's search went on with more starts at every O and about 70% more hops, but within its limits on which minima it pairs. That moved the barrier by at most 0.04 eV (3%), and D at 300 °C by at most 0.4 of a decade. An anneal by a learned potential, of 32 ps at up to 900 K, then led to a deeper site in two, by 0.12 and 0.18 eV (9 and 15% of the barrier, and about a decade in D), or in all six, by up to 0.5, if changes that span the cell count. In 14 cells the lowest site and the two weightiest saddles were converged again in a cell eight times as large, in r²SCAN at the lower cutoff and with no new search. The heights of 27 saddles moved by 0.12 eV (root mean square; 9% of the mean barrier), and by up to 0.3, while 1 didn't converge. None of those cells was of lowered density. Some of a site's depth in a hybrid may be a gain of the film's that r²SCAN lacks. The remaining tests were of single hops in such films. At the full cutoff and with opposite finite differences, 12 hops' r²SCAN prefactors moved by 0.08 of a decade (root mean square; 20%), but the harmonic approximation itself wasn't tested. At the same structures, 31 r²SCAN barriers differed in VASP by 0.05 eV (root mean square; 6%). Against the RPA at the same structures, 36 barriers of defects with H were on average 12% lower in r²SCAN, and 7 to 8% in HSE06 and DD-PBE0, while HISS's scattered by 12%. For 24 of bare vacancies, the root mean square difference was 5% in HSE06 and DD-PBE0, 10% in r²SCAN and 14% in HISS.", "lab_check": "For H⁺ in crystalline In₂O₃, HSE06's diffusivity at 450 °C was 6 times the measured one, within our bar of 30 times, but its activation energy was 44% (0.21 eV) too high, which misses our bar of 25%. In amorphous InGaZnO₄, HSE06's diffusivity (a geometric mean of eight cells) was off from four measured ones by a factor of 12 (from the logarithms' root mean square), within the bar of 30, being about 12 times too low at 100 °C and 19 times too high at 400. Its activation energy was 54% (0.44 eV) over the slope through those four, which misses the bar of 25%, and the other methods' were 46 to 68% over. The search was widened after the first comparison, in which HSE06 had a factor of 14 and 61%. The four are from one study, by way of a later paper's figure, of films rich in H whose ratio we took to be 1:1:1, and don't lie on one line: deuterium's slope up to 200 °C is 0.89 eV, and H's from 300 °C is 1.29. In crystalline ZnO, where we set no bar as measured slopes disagree, HSE06's diffusivity at 300 °C was about 85 times two measured ones, which traps may lower. Models of films' anneals and transistors' drift that were built on like calculations have missed their tests against measurements.", "cell": {"name": "cell 4", "atoms": "In36 Ga12 Zn24 O96", "side_Å": 12.93, "film's_density_g/cm³": 6.19, "defects_per_cm³": "5e+20"}, "search": "432 relaxations and 368 tried hops (8 of them in the last stage) gave 353 minima and 312 saddles that were kept. Of those, 7 sites and 12 tops were converged at 540 eV and kept, which in r²SCAN at 300 °C have 98% of the defect's time and 90% of the resistance. The main ones are given.", "lowest_sites": [{"site": "O 101 (Ga2Zn)", "hydrogen": [{"nearest_O_Å": 0.989, "next_O_Å": 1.57, "between_those_O_Å": 2.56, "nearest_O's_metals": "Ga at 1.87 Å (4 O), Zn at 1.92 Å (4 O)", "Bader_charge_e": 0.62}], "film's_change": {"furthest_move": "O by 1.29 Å", "move_over_0.5_Å": "3 O, 1 In and 1 Ga", "bonds_broken": "1 In–O and 1 Ga–O", "bonds_made": "1 In–O"}, "over_the_lowest_eV": {"r²SCAN": 0.0, "HSE06": 0.0, "DD-PBE0": 0.0, "HISS": 0.0, "HSE06, relaxed": 0.0}, "share_of_the_defect's_time_in_r²SCAN": {"100 °C": "68%", "400 °C": "57%"}}, {"site": "O 101 (Ga2Zn)", "hydrogen": [{"nearest_O_Å": 0.989, "next_O_Å": 1.58, "between_those_O_Å": 2.56, "nearest_O's_metals": "Ga at 1.87 Å (4 O), Zn at 1.92 Å (4 O)", "Bader_charge_e": 0.62}], "film's_change": {"furthest_move": "O by 1.32 Å", "move_over_0.5_Å": "3 O and 1 Ga", "bonds_broken": "1 In–O and 1 Ga–O", "bonds_made": "2 In–O and 1 Zn–O"}, "over_the_lowest_eV": {"r²SCAN": 0.0, "HSE06": 0.02, "DD-PBE0": 0.02, "HISS": 0.02, "HSE06, relaxed": 0.0}, "share_of_the_defect's_time_in_r²SCAN": {"100 °C": "30%", "400 °C": "26%"}}], "lowest_way_across_in_r²SCAN": {"steps": 20, "sites": "O 109 (In3Zn), O 143 (In2Zn), O 160 (In3), O 122 (In3), O 166 (InZn2), O 88 (In2Zn), O 83 (InGaZn), O 125 (In2Zn2), O 115 (In2Zn), O 161 (In3Zn), O 109 (In3Zn)"}, "limiting_steps": [{"step": "the proton turns on its O", "top": "a saddle", "sites": ["In3Zn"], "H_moves_Å": 2.13, "film's_change": {"furthest_move": "Zn by 0.80 Å", "move_over_0.5_Å": "1 Zn", "bonds_broken": "1 Zn–O", "bonds_made": "1 Zn–O"}, "hydrogen": [{"nearest_O_Å": 0.978, "next_O_Å": 2.07, "between_those_O_Å": 2.96, "nearest_O's_metals": "In at 2.28 Å (6 O), In at 2.28 Å (6 O), In at 2.43 Å (6 O)", "Bader_charge_e": 0.58}], "atoms_within_3.5_Å_of_the_moving_H_xyz": "H 0.00 0.00 0.00; O -0.12 0.73 0.64; O 0.54 -0.68 -1.88; Zn 2.05 -0.36 -0.45; O -0.04 -1.98 0.85; In -2.25 0.80 -0.14; In 0.88 -0.33 2.40; O -2.21 -1.00 -1.27; O 2.22 1.47 -1.09; In 0.62 1.36 -2.58; O 2.62 -0.62 1.34; Ga -0.93 -1.80 -2.31; O -1.44 1.97 -1.99; O -2.74 -0.27 1.66; In -1.81 -2.10 1.87; In -0.20 2.88 1.76", "imaginary_wavenumber_cm⁻¹": 197, "over_the_lowest_site_eV": {"r²SCAN": 1.15, "HSE06": 1.23, "DD-PBE0": 1.23, "HISS": 1.27, "HSE06, relaxed": 1.24}, "prefactor_from_r²SCAN's_lowest_site_THz": {"100 °C": 43.0, "200 °C": 38.0, "300 °C": 37.0, "400 °C": 36.0}, "share_of_the_network's_resistance_in_r²SCAN": {"100 °C": "82%", "400 °C": "34%"}, "sets_the_barrier_in": ["r²SCAN", "HSE06", "DD-PBE0", "HISS", "HSE06, relaxed"]}, {"step": "the proton moves to another O", "top": "a saddle", "sites": ["InZn2", "In2Zn"], "H_moves_Å": 2.22, "film's_change": {"furthest_move": "O by 0.33 Å"}, "hydrogen": [{"nearest_O_Å": 1.241, "next_O_Å": 1.24, "between_those_O_Å": 2.41, "nearest_O's_metals": "Zn at 2.03 Å (4 O), In at 2.11 Å (6 O), In at 2.18 Å (6 O)", "Bader_charge_e": 0.6}], "atoms_within_3.5_Å_of_the_moving_H_xyz": "H 0.00 0.00 0.00; O -0.09 -0.98 0.76; O 0.65 0.89 -0.57; In 1.85 -0.22 1.08; Zn 1.13 -0.21 -2.12; O -1.15 -0.64 -2.22; O 2.52 -1.12 -0.98; O 0.59 0.86 2.74; In -1.03 -0.63 2.70; In -2.26 1.03 -1.63; Zn 1.25 2.76 -0.67; Zn -0.64 -2.93 0.79; O -2.12 2.42 -0.21; O -2.33 0.92 2.23; In -1.22 2.65 1.73", "imaginary_wavenumber_cm⁻¹": 1226, "over_the_lowest_site_eV": {"r²SCAN": 1.14, "HSE06": 1.14, "DD-PBE0": 1.15, "HISS": 1.15, "HSE06, relaxed": 1.13}, "prefactor_from_r²SCAN's_lowest_site_THz": {"100 °C": 270.0, "200 °C": 86.0, "300 °C": 46.0, "400 °C": 31.0}, "share_of_the_network's_resistance_in_r²SCAN": {"100 °C": "10%", "400 °C": "32%"}}, {"step": "the proton moves to another O", "top": "a saddle", "sites": ["In3", "In3"], "H_moves_Å": 2.9, "film's_change": {"furthest_move": "O by 0.64 Å", "move_over_0.5_Å": "1 O and 1 In", "bonds_broken": "1 Zn–O"}, "hydrogen": [{"nearest_O_Å": 1.143, "next_O_Å": 1.32, "between_those_O_Å": 2.43, "nearest_O's_metals": "In at 2.08 Å (5 O), In at 2.11 Å (5 O), In at 2.42 Å (5 O)", "Bader_charge_e": 0.61}], "atoms_within_3.5_Å_of_the_moving_H_xyz": "H 0.00 0.00 0.00; O -0.83 0.71 -0.32; O 0.75 -0.78 0.76; In -1.28 0.62 1.71; In 0.81 -2.41 -0.39; In 0.12 2.36 -1.23; O 0.41 1.14 2.75; O -1.32 -2.69 -0.60; O -0.92 0.53 -3.02; O 1.47 -1.65 -2.34; O -2.01 -1.25 2.23; In -2.62 0.40 -1.93; In 1.60 -0.62 2.80", "imaginary_wavenumber_cm⁻¹": 672, "over_the_lowest_site_eV": {"r²SCAN": 1.05, "HSE06": 1.05, "DD-PBE0": 1.06, "HISS": 1.05, "HSE06, relaxed": 1.05}, "prefactor_from_r²SCAN's_lowest_site_THz": {"100 °C": 210.0, "200 °C": 100.0, "300 °C": 68.0, "400 °C": 51.0}, "share_of_the_network's_resistance_in_r²SCAN": {"100 °C": "1%", "400 °C": "5%"}}], "long-range_barrier_eV": {"r²SCAN": 1.15, "HSE06": 1.23, "DD-PBE0": 1.23, "HISS": 1.27, "HSE06, relaxed": 1.24}, "its_range_across_methods": {"eV": 0.12, "percent_of_their_mean": 10}, "that_barrier_plus_the_lowest_site's_formation_energy_eV": {"r²SCAN": -0.36, "HSE06": -0.16, "DD-PBE0": 0.18, "HISS": 0.22, "HSE06, relaxed": -0.1}, "level_(+1/−1)_between_the_lowest_forms,_with_H⁻_alone_at_−1,_from_the_conduction_edge_eV": {"r²SCAN": 1.3, "HSE06": 1.14, "DD-PBE0": 0.79, "HISS": 0.7, "HSE06, relaxed": 1.1}, "that_level_with_the_lower_of_H⁻_and_a_hydroxyl_beside_two_trapped_electrons_eV": {"r²SCAN": 0.98, "HSE06": 0.74, "DD-PBE0": 0.4, "HISS": 0.37, "HSE06, relaxed": 0.7}, "methods_agree_on_that_one's_sign": true, "note_on_it": "In r²SCAN it rests on a shallow trap, whose electrons the band may take in a larger cell.", "diffusivity": {"100 °C": {"log10_of_D_in_cm²/s": {"r²SCAN": -16.3, "HSE06": -17.3, "DD-PBE0": -17.3, "HISS": -17.7, "HSE06, relaxed": -17.5}, "range_in_decades": 1.4, "log10_of_D_at_the_edge": "the same", "proton's_over_deuteron's_in_r²SCAN": 1.8}, "200 °C": {"log10_of_D_in_cm²/s": {"r²SCAN": -13.2, "HSE06": -13.8, "DD-PBE0": -13.8, "HISS": -14.2, "HSE06, relaxed": -14.0}, "range_in_decades": 1.0, "log10_of_D_at_the_edge": "the same", "proton's_over_deuteron's_in_r²SCAN": 1.9}, "300 °C": {"log10_of_D_in_cm²/s": {"r²SCAN": -11.2, "HSE06": -11.6, "DD-PBE0": -11.6, "HISS": -11.8, "HSE06, relaxed": -11.7}, "range_in_decades": 0.7, "log10_of_D_at_the_edge": "the same", "proton's_over_deuteron's_in_r²SCAN": 1.8}, "400 °C": {"log10_of_D_in_cm²/s": {"r²SCAN": -9.8, "HSE06": -10.0, "DD-PBE0": -10.0, "HISS": -10.2, "HSE06, relaxed": -10.1}, "range_in_decades": 0.5, "log10_of_D_at_the_edge": "the same", "proton's_over_deuteron's_in_r²SCAN": 1.7}}, "Arrhenius_fit_of_D": {"activation_energy_eV": {"r²SCAN": 1.09, "HSE06": 1.2, "DD-PBE0": 1.2, "HISS": 1.25, "HSE06, relaxed": 1.23}, "log10_of_D0_in_cm²/s": {"r²SCAN": -1.6, "HSE06": -1.0, "DD-PBE0": -1.0, "HISS": -0.9, "HSE06, relaxed": -0.9}}, "notes": ["The defect was undone at 39 minima of charge +1, and the film gained under 0.05 eV at each."], "run_times": ["rough r²SCAN relaxations of a search, in our DFT code, 9 runs (168 atoms): 36 to 121 s each on 8 vCPUs (AMD EPYC).", "rough r²SCAN searches for saddles, from guesses or nudged elastic bands, with their descents, in our DFT code, 116 runs (169 atoms): 23 to 166 s each on one H200.", "rough r²SCAN searches for saddles, from guesses or nudged elastic bands, with their descents, in our DFT code, 4 runs (169 atoms): 38 to 109 s each on one H100.", "rough r²SCAN relaxations of a search, in our DFT code, 35 runs (168 atoms): 8 to 20 s each on one H200.", "rough r²SCAN relaxations of a search, in our DFT code (168 atoms): 12 s on one H100.", "rough r²SCAN searches for saddles, from guesses or nudged elastic bands, with their descents, in our DFT code, 8 runs (169 atoms): 69 to 438 s each on 8 vCPUs (AMD EPYC, Intel Xeon).", "r²SCAN relaxation and single point, in our DFT code, 6 runs (169 atoms): 13 to 27 s each on one H200.", "single points in HSE06, DD-PBE0, HISS, with the search for lower states, in our DFT code, 14 runs (169 atoms): 38 to 62 s each on one H200.", "HSE06 relaxation and single point, in our DFT code, 7 runs (169 atoms): 22 to 29 s each on one H200.", "the whole cell's rough r²SCAN force constants, by finite differences, in our DFT code, 15 runs (169 atoms): 120 to 188 s each on one H200.", "r²SCAN relaxation and single point, in our DFT code (169 atoms): 16 s on one H100.", "single points in HSE06, DD-PBE0, HISS, with the search for lower states, in our DFT code, 5 runs (169 atoms): 39 to 49 s each on one H100.", "r²SCAN saddle search and single point, in our DFT code, 8 runs (169 atoms): 14 to 23 s each on one H200.", "HSE06 saddle search and single point, in our DFT code, 7 runs (169 atoms): 30 to 76 s each on one H200.", "HSE06 saddle search and single point, in our DFT code, 5 runs (169 atoms): 28 to 65 s each on one H100.", "the molecule H₂ in each method, in our DFT code (2 atoms): 46 s on one H200.", "r²SCAN saddle search and single point, in our DFT code, 4 runs (169 atoms): 182 to 326 s each on 8 vCPUs (AMD EPYC, Intel Xeon).", "the whole cell's rough r²SCAN force constants, by finite differences, in our DFT code, 4 runs (169 atoms): 132 to 171 s each on one H100."]}